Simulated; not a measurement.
{"formula": "Ca3PbPo4", "space_group": "Pmmm", "property": "relaxed structure and formation energy", "method": {"name": "r²SCAN+rVV10", "program": "dft", "known_error": "On compounds with a large volume per atom in our tests, it missed measured formation enthalpies by 0.06 eV per atom and volumes by 1.7% on average."}, "notes": ["A learned potential took the relaxation's first steps, and DFT finished it. No distortion of lower symmetry was looked for, except any that an order of spins or orbitals brings, so the crystal may be unstable against one.", "The values with spin–orbit coupling rest on a further run, with no atom moved. All the others leave it out. In our tests on four compounds of Pb, formation energies lay 0.12 eV per atom below measured enthalpies on average without the coupling, and 0.03 below with it.", "The hull is built from a list of measured and predicted phases of these elements, in the same method. Most of those were relaxed by a learned potential and then loosely by DFT, which in a few left the potential's cell as it was.", "Without spin–orbit coupling, which lowers free atoms of Tl, Pb, Bi and Po, the cohesive energy is too high.", "The density takes Po's mass number as 209.", "A label such as Ca1 counts that element's sites, in the structure's order.", "Nearly all the compounds of Po from which the hull is built are copies of like elements' compounds, so a missing competing phase is likelier than usual.", "Polonium has no stable isotope, so this crystal is radioactive.", "Its two gaps alone don't show whether spin–orbit coupling has inverted the bands.", "Without spin–orbit coupling, the gap in r²SCAN+rVV10 of a compound of Pb, Bi or Po can be far wider than the real one, as it is in PbTe and Bi₂Te₃.", "With spin–orbit coupling a gap in r²SCAN+rVV10 is usually too narrow, unless the bands are inverted, so it needn't be nearer the real one than the gap without."], "structure": {"cell": {"a": 4.622, "b": 6.535, "c": 9.269}, "sites": [["Ca", "1a", 0, 0, 0], ["Ca", "2t", 0.5, 0.5, 0.249], ["Pb", "1c", 0, 0, 0.5], ["Po", "1e", 0, 0.5, 0], ["Po", "1g", 0, 0.5, 0.5], ["Po", "2s", 0.5, 0, 0.2454]], "relaxed_in": "r²SCAN+rVV10", "before_relaxation": {"source": "a guess, made by putting other elements into a structure that a learned potential had relaxed, and scaling its cell", "space_group": "Pmmm", "cell": {"a": 4.783, "b": 6.777, "c": 9.6}, "sites": [["Ca", "1a", 0, 0, 0], ["Ca", "2t", 0.5, 0.5, 0.2487], ["Pb", "1c", 0, 0, 0.5], ["Po", "1e", 0, 0.5, 0], ["Po", "1g", 0, 0.5, 0.5], ["Po", "2s", 0.5, 0, 0.2433]]}}, "values": {"formation_energy_eV_per_atom": -1.294, "energy_above_hull_meV_per_atom": 14, "cohesive_energy_eV_per_atom": 3.73, "band_gap_eV": 1.53, "gap_is_direct": true, "least_direct_gap_eV": 1.53, "density_g_per_cm3": 6.9, "volume_Å3_per_atom": 35.0, "magnetic_order": "none", "formation_energy_with_spin_orbit_eV_per_atom": -1.171, "band_gap_with_spin_orbit_eV": 0.69, "least_direct_gap_with_spin_orbit_eV": 1.05, "dimensions_of_bonding": 3, "is_polar": false, "nearest_neighbours_Å": {"Ca–Po": 3.24, "Pb–Po": 3.27}, "neighbours": {"Ca1": "6 Po (4 at 3.24 and 2 at 3.27 Å) [octahedron]", "Ca2": "6 Po (4 at 3.27 and 2 at 3.28 Å) [octahedron]", "Pb": "6 Po (2 at 3.27 and 4 at 3.30 Å) [octahedron]", "Po1": "6 Ca at 3.27 Å [octahedron]", "Po2": "2 Pb at 3.27 Å and 4 Ca at 3.28 Å", "Po3": "4 Ca (2 at 3.24 and 2 at 3.27 Å) and 2 Pb at 3.30 Å"}, "lowest_mixture_of_other_formulas": [{"formula": "CaPo", "space_group": "Fm-3m", "share_of_atoms": 0.75, "formation_energy_eV_per_atom": -1.632, "structure_is_by_analogy": true}, {"formula": "PbPo", "space_group": "Fm-3m", "share_of_atoms": 0.25, "formation_energy_eV_per_atom": -0.334}], "energy_above_that_mixture_meV_per_atom": 14}, "notes_on_the_results": {"notes": ["The formation energy is relative to fcc Ca, fcc Pb and simple cubic Po.", "Another structure of this formula, one built by analogy with a form of Ca₃PbTe₄, in space group Cmmm, lies 5 meV per atom above the crystal, which counts as a tie, and has nearly the same volume.", "No moments survive from a start with parallel spins.", "The band gap is direct, at the zone-boundary point k = (0.5, 0.5, 0). Here k is in the reciprocal axes of the conventional cell."]}, "run_times": {"relaxation_and_ground_state": ["The learned potential PET-MAD, first guess at the structure, which DFT may not use (8 atoms): 16 s on 4 vCPUs (AMD EPYC).", "r²SCAN+rVV10 single point, 2 runs (8 atoms): 34 s (24 k-points) and 68 s (36 k-points, spin-polarised) on 4 vCPUs (Intel Xeon).", "r²SCAN+rVV10 relaxation (8 atoms, 36 k-points, 11 steps): 3.6 min on 4 vCPUs (Intel Xeon).", "r²SCAN+rVV10 relaxation (8 atoms, 140 k-points, 6 steps): 42 s on 16 vCPUs (Intel Xeon).", "r²SCAN+rVV10 single point with band energies (8 atoms, 36 k-points, bands at 69 k-points): 16 s on 16 vCPUs (Intel Xeon).", "r²SCAN+rVV10 single point with band energies, 5 runs (8 atoms, 36 k-points): from 22 s (bands at 10 k-points) to 54 s (bands at 44 k-points) on 4 vCPUs (Intel Xeon), summing to 3.3 min.", "r²SCAN+rVV10+SOC single point with band energies, 2 runs (8 atoms, 24 k-points): 54 s (bands at 10 k-points) and 8.6 min (with a search for the band edges over many further k-points) on 16 vCPUs (Intel Xeon).", "Together these used 3.4 vCPU-hours."]}}